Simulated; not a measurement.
{"formula": "TaRh3", "space_group": "Pm-3m", "property": "an error bar on a formation energy", "method": {"name": "BEEF-vdW's ensemble, starting from the crystal as relaxed in r²SCAN", "program": "VASP 6.6.1", "settings": {"compare": "elements"}, "run_in": "BEEF-vdW", "as_run": ["Energies in BEEF-vdW, by VASP. Each spread is one standard deviation over its ensemble of functionals, with the structures and densities held.", "The crystal was relaxed again in BEEF-vdW, without spin, as its ground state had no moments, and its volume grew by 3.4%."], "by_quantity": ["formation energy: BEEF-vdW, with its ensemble's spread"], "in_general": "The crystal, its elements and competing phases are relaxed in BEEF-vdW, a trained functional with an ensemble of variants (Wellendorff et al., 2012). Of our 124 nonmagnetic compounds, 65% had a measured enthalpy within one spread. BEEF-vdW's formation enthalpies were 0.18 eV per atom too shallow for insulators, 0.12 for carbides, nitrides and borides, and about right for intermetallics. The spread misses errors that all variants share, as in NiO. VASP gives the energies, their parts, forces and stresses, and ASE makes the ensemble's members from the parts. Our own scripts step the structures to their minima, take differences between phases, and work out the members' spread and shares."}, "notes": ["Energies in BEEF-vdW, by VASP. Each spread is one standard deviation over its ensemble of functionals, with the structures and densities held.", "It wasn't set against any competing phase."], "values": {"formation_energy_in_BEEF-vdW_in_eV_per_atom": -0.594, "spread_of_the_formation_energy_over_BEEF-vdW's_ensemble_in_eV_per_atom": 0.048}, "structure": {"cell": {"a": 3.864}, "sites": [["Ta", "1a", 0, 0, 0], ["Rh", "3c", 0, 0.5, 0.5]], "relaxed_in": "r²SCAN", "starting_structure": "a measured one from the Crystallography Open Database"}, "notes_on_the_results": {"notes": ["The crystal was relaxed again in BEEF-vdW, without spin, as its ground state had no moments, and its volume grew by 3.4%.", "Formation energy: −0.594 eV per atom, with a spread of 0.048, from bcc Ta (space group Im-3m) and fcc Rh (space group Fm-3m)."], "on_the_method": {"uncertainty_of_the_calculation": {"formation energy": "0.05 eV per atom"}}}, "run_times": {"this_calculation": ["VASP, BEEF-vdW single point (4 atoms, 5×5×5 k-mesh, light settings): 10 s on 16 vCPUs (AMD EPYC).", "The learned potential PET-OMat, finite-difference Hessian to precondition DFT's relaxation, 2 runs (4 atoms): 9 to 10 s each on 4 vCPUs (AMD EPYC).", "VASP, BEEF-vdW relaxation, 2 runs (4 atoms, 3 steps): 71 s (500 k-points) and 2.8 min (2,048 k-points) on 16 vCPUs (AMD EPYC).", "VASP, BEEF-vdW single point with its error ensemble, 3 runs: from 25 s (1 atom, 19×19×19 k-mesh) to 60 s (4 atoms, 2,048 k-points) on 16 vCPUs (AMD EPYC), summing to 1.9 min.", "Together these used 98 vCPU-minutes."]}}